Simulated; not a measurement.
{"formula": "C9H21AuBr5P", "space_group": "Cc", "property": "refractive index and optical absorption", "method": {"name": "r²SCAN+rVV10 by independent particles, moved to HSE06's gap, without excitons, local fields, phonons or spin–orbit coupling", "program": "dft", "known_error": "In our tests on three crystals of molecules or rare-gas atoms the refractive index was 6 to 9% too high, partly because their relaxed cells are denser than the measured ones."}, "notes": ["Local fields, which are strong in a molecule or a molecular ion, would lower the index most along its bonds, and can halve the birefringence. If p, d or f levels of Au form a band edge, spin–orbit coupling mixes them, which can brighten a weak or forbidden transition, though not one that parity forbids, and can shrink the spread between polarisations.", "The onsets rest on HSE06's gap, which is too narrow in such crystals, and leave out excitons, which lower a real edge and so take back much of that error, or reverse it. In our two tests, that gap lay 0.3 and 0.4 eV above the measured edge of absorption."], "caution": "Some of these results are doubtful; see the notes after them.", "structure": {"cell": {"a": 8.416, "b": 14.911, "c": 13.922, "beta": 95.46}, "sites": [["Au", "4a", 0.0059, 0.147, 0.0001], ["C", "4a", 0.0056, 0.3405, 0.8601], ["C", "4a", 0.0396, 0.1633, 0.7536], ["C", "4a", 0.1478, 0.2379, 0.4044], ["C", "4a", 0.1731, 0.3796, 0.3086], ["C", "4a", 0.1859, 0.3552, 0.8678], ["C", "4a", 0.2204, 0.1511, 0.7704], ["C", "4a", 0.2342, 0.2841, 0.3264], ["C", "4a", 0.4167, 0.1029, 0.2807], ["C", "4a", 0.4914, 0.2965, 0.1538], ["P", "4a", 0.4515, 0.2784, 0.3517], ["H", "4a", 0.0542, 0.2663, 0.6433], ["H", "4a", 0.0221, 0.2301, 0.3779], ["H", "4a", 0.0441, 0.3767, 0.2904], ["H", "4a", 0.1543, 0.2784, 0.47], ["H", "4a", 0.1957, 0.5795, 0.8734], ["H", "4a", 0.1953, 0.1715, 0.4236], ["H", "4a", 0.2122, 0.2459, 0.2589], ["H", "4a", 0.2107, 0.5764, 0.3927], ["H", "4a", 0.2498, 0.3103, 0.9201], ["H", "4a", 0.225, 0.4127, 0.2491], ["H", "4a", 0.2341, 0.3477, 0.7982], ["H", "4a", 0.255, 0.0998, 0.7201], ["H", "4a", 0.2596, 0.1287, 0.8434], ["H", "4a", 0.2831, 0.2126, 0.7553], ["H", "4a", 0.2885, 0.1014, 0.2865], ["H", "4a", 0.3631, 0.2854, 0.1394], ["H", "4a", 0.4637, 0.1391, 0.4286], ["H", "4a", 0.4603, 0.034, 0.2895], ["H", "4a", 0.4369, 0.1244, 0.2082], ["H", "4a", 0.4851, 0.4031, 0.2563], ["H", "4a", 0.5266, 0.3446, 0.1003], ["Br", "4a", 0.0072, 0.0649, 0.1606], ["Br", "4a", 0.0376, 0.0015, 0.9226], ["Br", "4a", 0.1749, 0.4554, 0.5852], ["Br", "4a", 0.4023, 0.0322, 0.0181], ["Br", "4a", 0.4946, 0.2143, 0.5912]], "relaxed_in": "r²SCAN+rVV10", "starting_structure": "a measured one from the Crystallography Open Database"}, "values": {"refractive_index_at_long_wavelengths": 1.95, "electronic_permittivity": 3.81, "refractive_index_at_589_nm": 2.08, "refractive_index_at_589_nm_by_polarisation": {"at 33° from c": 1.96, "along b": 1.97, "at 38° from a": 2.28}, "birefringence_at_long_wavelengths": 0.24, "birefringence_at_589_nm": 0.319, "abbe_number": null, "onset_of_direct_absorption_at_1_per_μm_eV": 2.75, "onset_above_band_gap_eV": 0.02, "onset_of_direct_absorption_at_10_per_μm_eV": 3.29, "direct_absorption_at_589_nm_per_μm": 0, "efficiency_of_an_ideal_solar_cell_0.5_μm_thick_by_direct_absorption_percent": 7.7}, "ground_state": {"method": "r²SCAN+rVV10", "program": "dft", "energy_above_hull_meV_per_atom": 33, "magnetic_order": "none"}, "notes_on_the_results": {"notes": ["Every transition is moved up by 0.79 eV, which makes the least direct gap 2.74 eV, as in HSE06. That is also its band gap, to within 0.02 eV.", "The transition across r²SCAN+rVV10's least direct gap, at Γ, is weak: its Kane energy 2|p|²/m is 0.01 eV, as a mean over polarisations. The first transition at that point whose mean Kane energy is 1 eV or more lies 1.27 eV higher.", "Some polarisation reaches 1 per μm at 2.74 eV, and at 2.92 eV all of them do, a spread of 0.18 eV. The first polarisation lies along b and the last perpendicular to the bc plane, 90° apart.", "Up to 10 eV, the mean ε₂, smoothed by 0.1 eV, has peaks of 4.8 at 3.8 eV, 4.3 at 4.3 eV, 1.6 at 6.5 eV and 2.6 at 8.0 eV.", "The mean index rises by 0.1413 from 656 to 486 nm, for an Abbe number of 7.6, which doesn't count, since the crystal absorbs at or near those wavelengths.", "Sunlight (AM1.5G) offers 3.7 mA/cm² above the band gap of 2.73 eV, of which a film 500 nm thick on a mirror, with no reflection at its front, absorbs 3.5. With only the radiative loss of a perfect absorber with that gap, a film's efficiency would be 7.7%.", "Spin–orbit coupling, which is left out, narrows the least direct gap by 0.05 eV, and may move the onsets by as much.", "The remaining notes are on the crystal's structure and ground state.", "In our tests on crystals of molecules, so narrow a gap in r²SCAN+rVV10 was typically 25 to 40% narrower than HSE06's."]}, "run_times": {"this_property": ["HSE06 single point with band energies (74 atoms, 12 k-points, bands at 6 k-points): 83 s on 32 vCPUs (Intel Xeon).", "r²SCAN+rVV10 single point with independent-particle optics (74 atoms, 24 k-points, 12-point k-mesh for the optics, 313 bands, k·p interpolation between the k-points): 54 s on 16 vCPUs (AMD EPYC).", "r²SCAN+rVV10 single point with independent-particle optics (74 atoms, 24 k-points, 1 k-point for the optics, 99 empty bands): 37 s on 16 vCPUs (AMD EPYC).", "Together these used 69 vCPU-minutes."]}}